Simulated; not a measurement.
{"formula": "Gd2CCl", "space_group": "R-3m", "property": "phonon-limited electrical resistivity", "method": {"name": "Harmonic phonons and their coupling to each spin's electrons by linear response in PBEsol, without spin–orbit coupling, and then the Boltzmann equation with the spins held in the ground state's order, whose result our own script scales to the converged plasma energies", "program": "dft", "known_error": "It leaves out magnons and disorder of the spins, and in our tests it gave 0.24 to 0.79 times the measured resistivities of seven magnets that are ordered at 300 K, and Fe's current a polarisation of 21%, against 77% measured in a film (arXiv:2412.20531), but no crystal in those tests has f electrons among its bands."}, "notes": ["The mesh of phonons stands for a supercell 12 Å wide.", "The resistivity that is given without an axis is the inverse of the conductivity's mean over directions, any mean free path is a mean too, and each plasma energy a root mean square.", "Magnons and disorder of the spins are left out. They add to the resistivity and mix the two spins' currents, the more so the nearer the ordering temperature is, which isn't calculated here. PBEsol treats the f electrons of Gd as ordinary band electrons, which is wrong where they are nearly localised.", "A magnet's phonons are interpolated plainly, with no correction from the mesh for the Fermi surface, which can put λ a fifth or more off.", "These numbers are for spins that are held in order, which can itself make directions differ. If the real crystal orders only below 300 K, or not at all, then at 300 K its current isn't polarised, and any disordered moments may scatter more than the phonons do.", "It's in PBEsol since we don't run r²SCAN's linear response on magnets.", "The remaining notes are on the crystal's structure and ground state.", "r²SCAN can choose the wrong magnetic order in a metal."], "caution": "Some of these results are doubtful; see the notes after them.", "structure": {"cell": {"a": 3.698, "c": 20.541}, "sites": [["Gd", "6c", 0, 0, 0.2705], ["C", "3a", 0, 0, 0], ["Cl", "3b", 0, 0, 0.5]], "relaxed_in": "r²SCAN", "starting_structure": "a calculated one from the Materials Project"}, "values": {"resistivity_300K_microohm_cm": 30, "resistivity_by_axis_300K_microohm_cm": {"a": 24, "c": 58}, "current_weighted_mean_free_path_300K_nm": 6.4, "currents_spin_polarisation_towards_the_majority_percent": 0, "largest_size_of_that_polarisation_along_any_direction_percent": 45, "carriers_by_spin": {"majority": {"plasma_energy_eV": 2.9, "states_at_fermi_level_per_eV_per_atom": 0.18, "electron_phonon_coupling_lambda": 0.42, "transport_electron_phonon_coupling": 0.46}, "minority": {"plasma_energy_eV": 2.3, "states_at_fermi_level_per_eV_per_atom": 0.27, "electron_phonon_coupling_lambda": 0.27, "transport_electron_phonon_coupling": 0.29}}}, "measured": ["The measured Néel temperature is 30 K, by magnetometry, on a polycrystal (Lee et al., Nature Communications, 2020)."], "ground_state": {"method": "r²SCAN", "program": "dft", "energy_above_hull_meV_per_atom": 0, "magnetic_order": "ferromagnetic", "kind_of_order_is_decided_in_this_method": false}, "notes_on_the_results": {"notes": ["The values aren't for the structure given, but for the one to which it relaxes again in PBEsol, where its volume is 5.2% smaller. The moments within its atoms' spheres are 3% below the ground state's, and its net moment is 14.19 μB per formula unit, against the ground state's 14.63.", "The current is shared between the spins by Ziman's formula, as if only phonons scattered, and no collision flipped a spin. Its polarisation is then 0% in the mean over directions, and runs from −45% to +9% with the direction.", "Any mean free path isn't scaled to the converged plasma energies, and its convergence wasn't checked. With an eighth of the points on the mesh for the Fermi surface, the resistivity differs by up to 2%. For any spin that carries much of the current, the full mesh's density of states is within 3% of the converged one. The phonons' own mesh wasn't refined. The phonons were calculated directly at none of the wavevectors that would double the primitive cell, so an instability there could be missed.", "The remaining notes are on the crystal's structure and ground state.", "The magnetic order is undecided, since the lowest states are too close to rank with confidence."]}, "run_times": {"this_property": ["PBEsol single point (4 atoms, 108 k-points, spin-polarised): 6 s on 4 vCPUs (AMD EPYC).", "PBEsol relaxation (4 atoms, 500 k-points, spin-polarised, 6 steps): 16 s on 4 vCPUs (AMD EPYC).", "PBEsol relaxation (4 atoms, 2,916 k-points, spin-polarised, 5 steps): 19 s on 16 vCPUs (AMD EPYC).", "PBEsol DFPT electron–phonon coupling with its ground state and Boltzmann resistivity (4 atoms, 675 k-points, 25-point q-mesh, 12,800-point fine k- and q-mesh, spin-polarised): 22 min on 60 vCPUs (Intel Xeon).", "Together these used 22 vCPU-hours."]}}